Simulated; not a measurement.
{"material": "ZrO2 with Ba on 3.12% of the cation sites and W on 3.12% of the cation sites, stress-free", "wanted": "its permittivity, stiffness and piezoelectric constants", "series": ["Fluorite oxides with 1 Ba on cation sites and 1 W on cation sites, in a cell of 32 formula units, stress-free: the host changes", "ZrO2 with 1 X on cation sites and 1 W on cation sites, in a cell of 32 formula units, stress-free: the element X changes", "ZrO2 with n Ba on cation sites and n W on cation sites, in a cell of 32 formula units, stress-free: the number n changes"], "method": "Plane-wave PAW DFT in our DFT code, at 0 K, in a neutral periodic cell of 32 formula units, Zr30BaWO64, with a smooth cutoff centred at 570 eV (510 in HSE06). Structures were searched with the learned potential PET-MAD, and relaxed on the forces of r²SCAN+rVV10. The cations are in one fixed quasi-random arrangement. The search for the tetragonal phase leans against forms in which Hf and Zr lose their eighth bond, so such a form can lie lower. The cell's edges are relaxed and its angles held, but for the monoclinic one. Values in r²SCAN, PBEsol, LDA and HSE06 are each relaxed again in that functional, on its own lattice. Gaps are between the last filled and the first empty level on four k-points that include Γ, after a search for lower electronic states. Optical permittivities and Born charges are by perturbation theory, on k-points that our DFT code refines. The ions' harmonic response, the stiffness and the Berry phases are by finite differences on the k-point (¼, ¼, ¼), and in HSE06 on those four points.", "definitions": "Permittivities are relative and at fixed strain, stiffnesses are at fixed field, and piezoelectric constants are the proper ones. All are those of one domain, with no part from moving walls, hopping defects or a change of phase. Axes 1, 2 and 3 are x, y and z, which lie along or near each cell's a, b and c. In the polar phase a is the long axis, and c points along the polarisation as counted from the fluorite structure. The tetragonal phase has a cell like the fluorite's, and its fourfold axis is that of its largest shift, which is usually a. d33f is along c, with the plane across it clamped. A mean is a third of the trace. The effective polar frequency is that at which one vibration with all the Born charges' strength would give the ions' part of the permittivity. The shifts are means along axis 3, for a field or a strain along it, and linearity is tested only there. Coordinations are Hoppe's effective ones.", "known_errors": ["Mean errors of r²SCAN+rVV10 against measurements at room temperature, with marks that were set beforehand: monoclinic and polar fluorites' static permittivity, 17% on 4 values (mark 25%); bulk yttria-stabilised zirconia's static permittivity, 21% on 4 values (mark 20%) and 44% on 1 change with doping, which misses; doped tetragonal and cubic films' static permittivity, 41% on 6 values (mark 25%), which misses; yttria-stabilised zirconia's optical permittivity, 9% on 1 value (mark 10%).", "For HfO2 and its alloys alone, the sizes were off by these amounts: static permittivity −31 to +145% (8 values).", "For ZrO2 and its alloys alone, the sizes were off by these amounts: static permittivity −11 to +27% (6 values); optical permittivity +9% (1 value).", "Laboratories differ by up to about half on these permittivities. Stiffnesses, piezoelectric constants, strained films and uncompensated vacancies weren't checked against measurements.", "Against denser k-meshes, in one or two doped cells, the semilocal permittivities, stiffnesses and e33 moved by 0.2% at most, and the shears' e by under 2%, but the one k-point splits tetragonal HfO2's two equal principal values by up to 6%.", "In 16 polar cells VASP, along our DFT code's patterns of shifts, differed on average by 2.9% in the ions' part of ε33, 3.7% in e33 and 0.6% in C33.", "In 3 doped hafnias, the standard deviation between two or three quasi-random arrangements was 0 to 2% in the monoclinic phase's mean static permittivity, 1 to 5% in the polar one's, 18 to 39% in the tetragonal one's and 7 to 43% in e33.", "In 5 doped zirconias, the standard deviation between two or three quasi-random arrangements was 0 to 1% in the monoclinic phase's mean static permittivity, 1 to 10% in the polar one's, 2 to 7% in the tetragonal one's and 3 to 32% in e33."], "doubts": ["Some of these results are doubtful; see the notes after them."], "phases": {"polar orthorhombic (Pca2₁)": {"mean_static_permittivity": {"r²SCAN+rVV10": 27.6, "r²SCAN": 29.7, "PBEsol": 28.9, "LDA": 26.6, "HSE06": 28.7}, "static_permittivity_11_22_33": {"r²SCAN+rVV10": [23.0, 30.1, 29.7], "r²SCAN": [23.5, 32.7, 32.7], "PBEsol": [24.3, 32.2, 30.3], "LDA": [22.8, 29.4, 27.6], "HSE06": [22.1, 32.5, 31.5]}, "mean_optical_permittivity": {"r²SCAN+rVV10": 5.1, "r²SCAN": 5.07, "PBEsol": 5.57, "LDA": 5.57, "HSE06": 4.66}, "e33_C_per_m2": {"r²SCAN+rVV10": -2.11, "r²SCAN": -2.28, "PBEsol": -1.89, "LDA": -2.12, "HSE06": -1.93}, "e31_C_per_m2": {"r²SCAN+rVV10": -2.64, "r²SCAN": -3.73, "PBEsol": -2.39, "LDA": -1.8, "HSE06": -3.29}, "e32_C_per_m2": {"r²SCAN+rVV10": -1.99, "r²SCAN": -2.3, "PBEsol": -1.82, "LDA": -1.7, "HSE06": -1.8}, "e15_C_per_m2": {"r²SCAN+rVV10": -0.32, "r²SCAN": -0.48, "PBEsol": -0.3, "LDA": -0.2, "HSE06": -0.5}, "e24_C_per_m2": {"r²SCAN+rVV10": 0.82, "r²SCAN": 0.78, "PBEsol": 0.86, "LDA": 0.86, "HSE06": 0.63}, "d33_pm_per_V": {"r²SCAN+rVV10": -3.9, "r²SCAN": -3.9, "PBEsol": -3.4, "LDA": -4.8, "HSE06": -3.3}, "d31_pm_per_V": {"r²SCAN+rVV10": -6.7, "r²SCAN": -14.7, "PBEsol": -6.0, "LDA": -2.8, "HSE06": -14.2}, "d32_pm_per_V": {"r²SCAN+rVV10": -1.9, "r²SCAN": -1.6, "PBEsol": -1.9, "LDA": -1.7, "HSE06": -0.5}, "d15_pm_per_V": {"r²SCAN+rVV10": -4.0, "r²SCAN": -7.5, "PBEsol": -4.0, "LDA": -2.3, "HSE06": -10.0}, "d24_pm_per_V": {"r²SCAN+rVV10": 10.3, "r²SCAN": 9.9, "PBEsol": 11.5, "LDA": 10.8, "HSE06": 8.3}, "d33f_pm_per_V": {"r²SCAN+rVV10": -6.35, "r²SCAN": -6.92, "PBEsol": -5.79, "LDA": -6.44, "HSE06": -5.6}, "C11_C22_C33_GPa": {"r²SCAN+rVV10": [308, 360, 334], "r²SCAN": [238, 346, 334], "PBEsol": [305, 350, 328], "LDA": [355, 370, 332], "HSE06": [217, 352, 344]}, "C23_C13_C12_GPa": {"r²SCAN+rVV10": [123, 86, 124], "r²SCAN": [115, 59, 92], "PBEsol": [124, 93, 126], "LDA": [132, 111, 151], "HSE06": [121, 52, 89]}, "C44_C55_C66_GPa": {"r²SCAN+rVV10": [82, 79, 113], "r²SCAN": [79, 66, 106], "PBEsol": [76, 74, 108], "LDA": [82, 85, 118], "HSE06": [79, 50, 94]}, "Hill_bulk_and_shear_moduli_GPa": {"r²SCAN+rVV10": [184, 98], "r²SCAN": [156, 91], "PBEsol": [184, 93], "LDA": [204, 100], "HSE06": [153, 84]}, "gap_eV": {"r²SCAN+rVV10": 2.72, "r²SCAN": 2.83, "PBEsol": 2.38, "LDA": 2.27, "HSE06": 4.15}, "lattice_constants_A": {"r²SCAN+rVV10": [5.294, 5.086, 5.109], "r²SCAN": [5.318, 5.097, 5.126], "PBEsol": [5.279, 5.076, 5.098], "LDA": [5.231, 5.041, 5.056], "HSE06": [5.34, 5.082, 5.12]}, "what_explains_them_in_r²SCAN+rVV10": {"volume_per_cation_site_A3": 34.39, "density_g_per_cm3": 6.159, "by_element": {"Ba": {"coordination": 7.0, "bond_A": 2.495, "bader_charge_e": 1.54, "mean_born_charge_e": 2.93, "shift_against_O_pm_per_MV_per_cm": 1.22, "shift_against_O_pm_per_percent_of_strain": -3.38}, "Zr": {"coordination": 6.6, "bond_A": 2.145, "bader_charge_e": 2.69, "mean_born_charge_e": 5.39, "shift_against_O_pm_per_MV_per_cm": 1.03, "shift_against_O_pm_per_percent_of_strain": -1.42}, "W": {"coordination": 6.1, "bond_A": 1.966, "bader_charge_e": 3.13, "mean_born_charge_e": 6.77, "shift_against_O_pm_per_MV_per_cm": 0.94, "shift_against_O_pm_per_percent_of_strain": -1.67}, "O": {"coordination": 3.3, "bond_A": 2.135, "bader_charge_e": -1.33, "mean_born_charge_e": -2.68}}, "largest_shear_stress_that_the_held_shape_leaves_GPa": 0.4, "anions'_mean_polar_shift_A": 0.282, "effective_polar_frequency_per_cm": 287, "ions'_part_of_the_permittivity_33": {"linear": 24.7, "between fields of ±1 MV/cm": 24.7}, "with_the_ions_clamped": {"e33_C_per_m2": 0.65, "C33_GPa": 415}, "ions'_part_of_e33_C_per_m2": {"linear": -2.75, "between strains of ±0.5%": -2.75}}}, "tetragonal (P4₂/nmc)": {"mean_static_permittivity": {"r²SCAN+rVV10": 49.6, "r²SCAN": 69.1, "PBEsol": 57.5, "LDA": 40.9}, "static_permittivity's_principal_values": {"r²SCAN+rVV10": [20.6, 56.9, 71.2], "r²SCAN": [19.9, 84.9, 102.6], "PBEsol": [22.7, 61.7, 88.2], "LDA": [23.6, 42.9, 56.2]}, "mean_optical_permittivity": {"r²SCAN+rVV10": 5.08, "r²SCAN": 5.03, "PBEsol": 5.55, "LDA": 5.59}, "Hill_bulk_and_shear_moduli_GPa": {"r²SCAN+rVV10": [171, 59]}, "gap_eV": {"r²SCAN+rVV10": 3.25, "r²SCAN": 3.39, "PBEsol": 2.9, "LDA": 2.73}, "lattice_constants_A": {"r²SCAN+rVV10": [5.256, 5.116, 5.107], "r²SCAN": [5.301, 5.124, 5.117], "PBEsol": [5.234, 5.104, 5.094], "LDA": [5.146, 5.071, 5.055]}, "share_of_Hf_and_Zr_with_eight_bonds_of_those_that_vacancies_allow": {"r²SCAN+rVV10": 0.9, "r²SCAN": 0.73, "PBEsol": 0.87, "LDA": 0.93}, "no_value": {"HSE06": "It relaxed to a structure nearer to the polar phase. It ended 0.22 Å rms from the pure polar phase, with 1 atom over 0.7 Å from its sites, and 25% of the way to the Pbcn phase."}, "what_explains_them_in_r²SCAN+rVV10": {"volume_per_cation_site_A3": 34.33, "density_g_per_cm3": 6.171, "by_element": {"Ba": {"coordination": 7.9, "bond_A": 2.529, "bader_charge_e": 1.53, "mean_born_charge_e": 2.85, "shift_against_O_pm_per_MV_per_cm": 2.59}, "Zr": {"coordination": 6.4, "bond_A": 2.146, "bader_charge_e": 2.69, "mean_born_charge_e": 5.44, "shift_against_O_pm_per_MV_per_cm": 2.68}, "W": {"coordination": 4.4, "bond_A": 1.841, "bader_charge_e": 3.1, "mean_born_charge_e": 6.27, "shift_against_O_pm_per_MV_per_cm": 0.81}, "O": {"coordination": 3.1, "bond_A": 2.131, "bader_charge_e": -1.33, "mean_born_charge_e": -2.69}}, "largest_shear_stress_that_the_held_shape_leaves_GPa": 0.5, "anions'_mean_tetragonal_shift_along_a_b_c_A": [0.28, 0.08, 0.0], "effective_polar_frequency_per_cm": 204, "ions'_part_of_the_permittivity_33": {"linear": 62.8, "between fields of ±1 MV/cm": 62.9}}}, "monoclinic (P2₁/c)": {"mean_static_permittivity": {"r²SCAN+rVV10": 21.3, "r²SCAN": 21.9, "PBEsol": 22.2, "LDA": 20.8, "HSE06": 22.4}, "static_permittivity's_principal_values": {"r²SCAN+rVV10": [17.3, 22.4, 24.2], "r²SCAN": [17.7, 23.1, 24.9], "PBEsol": [18.0, 23.3, 25.4], "LDA": [17.0, 21.7, 23.7], "HSE06": [17.7, 22.0, 27.6]}, "mean_optical_permittivity": {"r²SCAN+rVV10": 4.98, "r²SCAN": 4.93, "PBEsol": 5.41, "LDA": 5.42, "HSE06": 4.55}, "Hill_bulk_and_shear_moduli_GPa": {"r²SCAN+rVV10": [153, 89]}, "gap_eV": {"r²SCAN+rVV10": 2.51, "r²SCAN": 2.53, "PBEsol": 2.17, "LDA": 2.13, "HSE06": 3.78}, "lattice_constants_A": {"r²SCAN+rVV10": [5.275, 5.145, 5.252], "r²SCAN": [5.324, 5.175, 5.248], "PBEsol": [5.284, 5.147, 5.232], "LDA": [5.219, 5.097, 5.204], "HSE06": [5.356, 5.176, 5.207]}, "what_explains_them_in_r²SCAN+rVV10": {"angles_deg": [90.0, 90.0, 98.7], "volume_per_cation_site_A3": 35.23, "density_g_per_cm3": 6.012, "by_element": {"Ba": {"coordination": 6.7, "bond_A": 2.484, "bader_charge_e": 1.53, "mean_born_charge_e": 2.9, "shift_against_O_pm_per_MV_per_cm": 0.62}, "Zr": {"coordination": 6.7, "bond_A": 2.143, "bader_charge_e": 2.68, "mean_born_charge_e": 5.33, "shift_against_O_pm_per_MV_per_cm": 0.62}, "W": {"coordination": 6.3, "bond_A": 1.975, "bader_charge_e": 3.13, "mean_born_charge_e": 6.87, "shift_against_O_pm_per_MV_per_cm": 0.6}, "O": {"coordination": 3.3, "bond_A": 2.136, "bader_charge_e": -1.33, "mean_born_charge_e": -2.65}}, "largest_shear_stress_that_the_held_shape_leaves_GPa": 0.7, "effective_polar_frequency_per_cm": 333, "ions'_part_of_the_permittivity_33": {"linear": 17.3, "between fields of ±1 MV/cm": 17.3}}}}, "changes": {"from": "ZrO2, stress-free", "the polar phase's mean static permittivity": {"r²SCAN+rVV10": 2.6, "r²SCAN": 3.9, "PBEsol": 2.5, "LDA": 2.1, "HSE06": 3.9, "methods_agree_on_the_sign": "yes"}, "the polar phase's e33, in C/m²": {"r²SCAN+rVV10": -0.45, "r²SCAN": -0.8, "PBEsol": -0.33, "LDA": -0.34, "HSE06": -0.52, "methods_agree_on_the_sign": "yes"}, "the polar phase's d33 with its plane clamped, in pm/V": {"r²SCAN+rVV10": -1.92, "r²SCAN": -3.02, "PBEsol": -1.5, "LDA": -1.68, "HSE06": -2.04, "methods_agree_on_the_sign": "yes"}, "the tetragonal phase's mean static permittivity": {"r²SCAN+rVV10": 0.9, "r²SCAN": 12.3, "PBEsol": 6.0, "LDA": 0.7, "methods_agree_on_the_sign": "yes"}, "the monoclinic phase's mean static permittivity": {"r²SCAN+rVV10": 1.5, "r²SCAN": 1.8, "PBEsol": 1.6, "LDA": 1.3, "HSE06": 3.2, "methods_agree_on_the_sign": "yes"}}, "r²SCAN+rVV10_structure_of_the_polar_phase": {"cell_A": [[10.588, 0.0, 0.0], [0.0, 10.171, 0.0], [0.0, 0.0, 10.219]], "fractional_positions": {"Ba": "0.9941 0.0010 0.9983", "Zr": "0.9822 0.9913 0.5004; 0.0152 0.7551 0.7468; 0.0131 0.7591 0.2494; 0.9869 0.4919 0.0008; 0.9853 0.4906 0.5001; 0.0204 0.2550 0.7427; 0.0160 0.2620 0.2554; 0.7632 0.9861 0.7462; 0.7632 0.9922 0.2545; 0.7374 0.7610 0.0075; 0.7344 0.7576 0.4986; 0.7652 0.4928 0.2481; 0.7272 0.2580 0.0049; 0.7343 0.2554 0.4969; 0.4853 0.9917 0.9991; 0.4838 0.9942 0.5001; 0.5100 0.7586 0.7464; 0.5146 0.7610 0.2487; 0.4840 0.4931 0.0018; 0.4834 0.4960 0.4981; 0.5159 0.2552 0.7533; 0.5121 0.2601 0.2523; 0.2647 0.9875 0.7510; 0.2656 0.9912 0.2494; 0.2373 0.7540 0.9972; 0.2317 0.7591 0.4969; 0.2671 0.4882 0.7491; 0.2648 0.4944 0.2527; 0.2353 0.2635 0.0045; 0.2377 0.2562 0.4980", "W": "0.7682 0.4866 0.7508", "O": "0.8566 0.8361 0.8616; 0.8828 0.8521 0.6208; 0.8654 0.8576 0.3783; 0.8657 0.8404 0.1372; 0.9265 0.5751 0.8049; 0.8100 0.5843 0.5846; 0.9295 0.5929 0.3271; 0.8152 0.5862 0.0660; 0.8524 0.3610 0.8676; 0.8843 0.3587 0.6267; 0.8625 0.3596 0.3761; 0.8842 0.3593 0.1240; 0.9229 0.0932 0.7789; 0.8070 0.0830 0.5546; 0.9330 0.0919 0.3185; 0.7960 0.1021 0.0875; 0.6151 0.8802 0.8736; 0.6323 0.8915 0.6226; 0.6140 0.8918 0.3759; 0.6303 0.8991 0.1248; 0.6875 0.6323 0.8088; 0.5657 0.6601 0.5693; 0.6829 0.6588 0.3213; 0.5702 0.6586 0.0703; 0.6190 0.3983 0.8710; 0.6484 0.3977 0.6339; 0.6135 0.3947 0.3791; 0.6301 0.3952 0.1275; 0.6778 0.1519 0.8276; 0.5656 0.1630 0.5739; 0.6763 0.1611 0.3234; 0.5543 0.1671 0.0680; 0.3695 0.8544 0.8741; 0.3837 0.8564 0.6240; 0.3640 0.8576 0.3747; 0.3907 0.8581 0.1232; 0.4337 0.5934 0.8236; 0.3160 0.5933 0.5727; 0.4324 0.5944 0.3229; 0.3217 0.5930 0.0740; 0.3685 0.3571 0.8738; 0.3924 0.3586 0.6237; 0.3650 0.3588 0.3747; 0.3810 0.3584 0.1261; 0.4312 0.0892 0.8188; 0.3167 0.0904 0.5719; 0.4327 0.0920 0.3235; 0.3126 0.0871 0.0686; 0.1322 0.8732 0.8582; 0.1316 0.8931 0.6194; 0.1119 0.8945 0.3741; 0.1516 0.8714 0.1361; 0.1750 0.6408 0.8249; 0.0642 0.6572 0.5702; 0.1789 0.6571 0.3248; 0.0584 0.6639 0.0630; 0.1129 0.3859 0.8761; 0.1387 0.3914 0.6247; 0.1157 0.3949 0.3781; 0.1342 0.4175 0.1262; 0.1775 0.1506 0.8266; 0.0664 0.1636 0.5630; 0.1854 0.1592 0.3242; 0.0797 0.1923 0.0878"}}, "notes_on_the_results": {"doubts": ["The polar phase's softest strain has a modulus of 78 GPa in r²SCAN+rVV10, 64 GPa in r²SCAN, 74 GPa in PBEsol, 81 GPa in LDA and 49 GPa in HSE06, so the constants d that involve it are uncertain.", "In r²SCAN the tetragonal cell has distorted with the cell's own period, and only 73% of the Hf and Zr that could have eight bonds keep them. That can halve its permittivity. The other methods are in a less distorted form.", "The methods disagree widely on the tetragonal phase's mean static permittivity: from 40.9 to 69.1."]}, "run_times": ["one phase's search with PET-MAD, and its r²SCAN+rVV10 relaxations in our DFT code, 6 runs (96 atoms): 158 to 743 s each on 8 vCPUs (AMD EPYC, Intel Xeon).", "r²SCAN+rVV10 relaxations and responses to fields and strains, for 3 phases, in our DFT code (96 atoms): 4,559 s on 16 vCPUs (Intel Xeon).", "the phases relaxed again in r²SCAN, in our DFT code, with steps from PET-MAD (96 atoms): 259 s on 8 vCPUs (Intel Xeon).", "r²SCAN relaxations and responses to fields and strains, for 3 phases, in our DFT code (96 atoms): 1,143 s on 16 vCPUs (AMD EPYC).", "the phases relaxed again in PBEsol, in our DFT code, with steps from PET-MAD (96 atoms): 87 s on 8 vCPUs (AMD EPYC).", "PBEsol relaxations and responses to fields and strains, for 3 phases, in our DFT code (96 atoms): 2,193 s on 16 vCPUs (Intel Xeon).", "the phases relaxed again in LDA, in our DFT code, with steps from PET-MAD (96 atoms): 166 s on 8 vCPUs (Intel Xeon).", "LDA relaxations and responses to fields and strains, for 3 phases, in our DFT code (96 atoms): 2,099 s on 16 vCPUs (AMD EPYC 9755).", "HSE06 relaxations and responses to fields and strains, for 3 phases, in our DFT code (96 atoms): 401 s on one H100."]}